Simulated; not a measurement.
{"series": "Guests put into the same voids of amorphous Ir₄₅Ta₅₅, in which only the guest changes", "guest": "P", "host": "amorphous Ir₄₅Ta₅₅", "what": "One extra P atom, put in turn into each cell's roomiest void and the roomiest that lies 4.5 Å or more from that, and the lowest way that was found out of the place in which it comes to rest. That can be the site of a host atom, which it has pushed away. These are single hops, often uphill or with neighbours moving too, and not a path across the film.", "method": "Plane-wave PAW DFT in our DFT code, in neutral cells at the host's own lattice, with a Gaussian smearing of 0.1 eV and no vibrational terms. r²SCAN relaxed the atoms to about 0.025 eV/Å, and ran climbing-image elastic bands to 0.06, at the one k-point (¼, ¼, ¼) and without the program's default test that a top has only one unstable direction. Its energies are single points with a search for lower electronic states, on a shifted 2×2×2 mesh, with a smooth cutoff centred on 570 eV, and are extrapolated to no smearing. PBEsol and RPBE have the same structures, scaled to the host's volume in that functional, with no relaxation or search of their own, so a very low barrier can come out negative. They start from r²SCAN's state, or for a foreign guest from V to Ni afresh, with a moment on it.", "search": "The learned potential PET-MAD-S 1.6 let the guest fall, up to six times, to any lower state that it found within 2 Å or behind a barrier under 0.3 eV. It then pulled it in up to 16 directions until it rested in a well 2 Å or more away, and relaxed up to six of those paths. r²SCAN ran up to four of the lowest. From r²SCAN's start, another learned potential then made bands to up to 32 points around the guest, and r²SCAN ran up to three of the lowest. Where r²SCAN met a lower start, both searches proposed again from there, for up to six rounds in all. r²SCAN's lowest band from the last start that moves the guest 1.8 Å or more is given, with any that ends in a well preferred.", "definitions": "The solution energy is the cell's with the guest, less the host's and that of an atom of the guest's element. Where the host relaxed to a lower state once the guest was taken out, that state is the reference (host_settled_by_eV). The barrier is the path's top over its start, and the top over the element is the sum of those two. Any settling of the glass along the path counts in its top and end. An element's reference is its crystal, relaxed in each functional: black P, which swells by over 30% in RPBE. A rate is (kT/h) exp(−barrier/kT), with that prefactor assumed, for a guest that is already at the start. It ignores the hop back, and so is no rate of diffusion. Neighbours lie within 0.45 Å of the sum of the two covalent radii. Charges and volumes are Bader's, and are null where the program warned of unstable basins at or beside the guest, and for Be, whose charges proved erratic. Moments are Hirshfeld's, and in a host that is otherwise no magnet a small one on the cell alone may be an artefact. atoms_near lists those within 3.6 Å of the guest, by their x, y and z from it in Å. band is at the one k-point, and gives each image's distance of the guest from its start in Å, and its energy in eV. Of the other bands, an unfinished one was usually stopped as too high, so its top is no saddle, and one to no well ends under 0.05 eV below its top. band's_warnings are the program's own codes. estimated_change_at_a_relaxed_volume_eV comes from the pressures and the bulk modulus, and isn't included in any value.", "lab_check": "This missed its check. In 16 scored cases in glasses of metals alone, the main method's mean barrier was on average 48% from the measured activation energy of diffusion (Hahn et al., 1987; Dörner and Mehrer, 1991; Sharma et al., 1994; Faupel et al., 2003; Rigoni et al., 2024), and too low in all, where our mark was 20%. So these single hops' barriers and rates shouldn't be taken for those of long-range diffusion. Changes between guests in one glass were off by a mean of 0.18 eV, or 65% of their measured size, and 8 of the 8 over 0.3 eV had the right sign. Ag's mean barrier in CuZr was 32% over a doubtful measurement that we had set aside beforehand. No solution energy was checked.", "known_errors": "Sites differ, so in nitrides and carbides a case's mean solution energy has a standard error of about 0.24 eV (34% of its typical size), and its mean barrier one of 0.23 eV (18%). In other hosts those are 0.16 eV (26%) and 0.18 eV (16%). A missed path leaves a barrier too high, and a missed site leaves a solution energy too high and usually its barrier too low. A settling of the glass that no run exposed counts as binding, and leaves a solution energy too low. The later rounds of the search lowered the first round's top by over 0.1 eV in 161 of 791 voids. In 5% of hops the motion across the top is chiefly the host's, so the barrier of the guest's own step may differ. In 15 cases, a search twice as hard from another seed moved 90 solution energies by a mean of 0.24 eV (31% of their mean size): 22 down and 14 up by over 0.1 eV, and at worst by 2.0. It moved 88 barriers by a mean of 0.29 eV (22% of their mean size): 22 down and 24 up by over 0.1 eV, and at worst by 2.5. It moved those 15 cases' mean barriers by a mean of 0.16 eV (12% of their mean size). Going from the one k-point to the mesh moved 1309 barriers of voids and vacancies by a mean of 0.05 eV (5% of their mean size), and a 3×3×3 mesh then moved 16 voids' barriers by a mean of 0.02 eV (1% of their mean size). VASP's r²SCAN, on the same structures, differed from 23 barriers by a mean of 0.005 eV (0.5% of their mean size). The test of a top's order left 13 voids' barriers unchanged, 12 of them in metallic glasses. Three more, in trial cells of nitrides, gave no comparison, as the repeat found a lower start. No larger cell was tried.", "the_host": {"cells": "3 periodic cells with no surface, chosen from four or five for a low energy and no strong Bragg peak, though so small a cell can be partly ordered or demixed. Learned potentials quenched them from the melt (NEP89, under 1 GPa, at about 40 and 100 K/ps; PET-MAD-S 1.6 at about 70 K/ps). The learned PET-MAD-S 1.6 annealed each briefly and kept whichever of 630 or more local disturbances, swaps of unlike atoms among them, lowered it, and r²SCAN relaxed it to about zero stress. Such a glass can still settle further, and a deposited film can be more porous, less pure or crystalline.", "atoms_in_a_cell": {"Ir": 45, "Ta": 55}, "in_r²SCAN_without_spin": {"density_g_cm3": 18.39, "one_cell's_rough_bulk_modulus_GPa": 260, "states_at_the_Fermi_level_per_eV_and_atom": 0.63, "mean_Bader_charges_e": {"Ir": -1.43, "Ta": 1.17}}}, "over_the_voids": {"solution_energy_eV": {"count": 6, "mean": {"r²SCAN": -1.21, "PBEsol": -1.42, "RPBE": -1.05}, "r²SCAN's_range": [-1.63, -0.41], "r²SCAN's_standard_error": 0.18, "methods'_agreement_beyond_0.05_eV": {"on_each_member's_sign": {"agree": 6, "disagree": 0}, "on_each_pair's_order": {"agree": 14, "disagree": 0, "too_close_to_tell": 1}}}, "barrier_eV": {"count": 6, "mean": {"r²SCAN": 1.01, "PBEsol": 1.02, "RPBE": 0.92}, "r²SCAN's_range": [0.54, 1.37], "r²SCAN's_standard_error": 0.14, "methods'_agreement_beyond_0.05_eV": {"on_each_member's_sign": {"agree": 6, "disagree": 0}, "on_each_pair's_order": {"agree": 13, "disagree": 0, "too_close_to_tell": 2}}}, "top_over_the_element_eV": {"count": 6, "mean": {"r²SCAN": -0.19, "PBEsol": -0.39, "RPBE": -0.13}, "r²SCAN's_range": [-0.84, 0.58], "r²SCAN's_standard_error": 0.22, "methods'_agreement_beyond_0.05_eV": {"on_each_member's_sign": {"agree": 6, "disagree": 0}, "on_each_pair's_order": {"agree": 14, "disagree": 1}}}}, "voids": [{"cell": 1, "solution_energy_eV": {"r²SCAN": -1.08, "PBEsol": -1.27, "RPBE": -0.94}, "barrier_eV": {"r²SCAN": 1.34, "PBEsol": 1.42, "RPBE": 1.24}, "top_over_the_element_eV": {"r²SCAN": 0.27, "PBEsol": 0.15, "RPBE": 0.3}, "end_over_start_eV": {"r²SCAN": 0.86, "PBEsol": 0.84, "RPBE": 0.78}, "log10_of_the_hop's_rate_per_s": {"100 °C": {"r²SCAN": -5.3, "PBEsol": -6.3, "RPBE": -3.8, "spread": 2.5}, "400 °C": {"r²SCAN": 3.1, "PBEsol": 2.5, "RPBE": 3.9, "spread": 1.4}}, "in_r²SCAN": {"start's_distance_from_the_void_Å": 0.2, "at_the_start": {"neighbours": {"Ir": {"count": 2, "shortest_Å": 2.28, "mean_Å": 2.34}, "Ta": {"count": 5, "shortest_Å": 2.45, "mean_Å": 2.52}}, "charge_e": -1.09, "volume_Å³": 14.7, "moment_μB": 0.0, "atoms_near": "Ir -1.84 1.25 -0.52; Ir 1.91 -1.34 -0.59; Ta 0.88 0.75 -2.16; Ta 1.89 1.15 1.09; Ta -0.95 0.72 2.18; Ta -0.25 -2.48 0.52; Ta -1.56 -1.18 -1.80; Ir 1.36 -1.31 2.38; Ta 0.50 3.19 -0.23; Ta -3.01 -1.53 0.62"}, "host_atoms_displaced_over_1_Å_at_the_start": {}, "rise_in_the_cell's_pressure_on_insertion_GPa": 1.69, "estimated_change_at_a_relaxed_volume_eV": {"solution_energy": -0.06, "barrier": -0.06}, "at_the_top": {"neighbours": {"Ir": {"count": 1, "shortest_Å": 2.45, "mean_Å": 2.45}, "Ta": {"count": 5, "shortest_Å": 2.34, "mean_Å": 2.4}}, "charge_e": -1.38, "volume_Å³": 16.2, "moment_μB": 0.0, "atoms_near": "Ta -0.73 -2.00 0.98; Ta 0.86 1.49 -1.61; Ta 2.09 -1.03 -0.45; Ta -1.93 1.42 -0.40; Ir -1.47 -1.04 -1.66; Ta -0.14 1.51 2.00; Ir 2.70 1.25 0.85; Ir -0.06 3.38 0.18; Ta 1.55 -1.31 2.76; Ir -3.00 0.57 1.87"}, "moving_most_across_the_top": "the guest", "at_the_end": {"neighbours": {"Ir": {"count": 1, "shortest_Å": 2.35, "mean_Å": 2.35}, "Ta": {"count": 6, "shortest_Å": 2.37, "mean_Å": 2.49}}, "charge_e": -1.32, "volume_Å³": 15.4, "moment_μB": 0.0}, "jump_Å": 3.04, "neighbours_left_behind": 5, "other_atoms_that_moved_over_1_Å": ["Ta 1.1"], "band": [[0.0, 0.0], [0.5, 0.31], [0.9, 1.06], [1.5, 1.07], [1.8, 0.55], [2.0, 0.58], [2.3, 1.24], [2.5, 1.37], [2.8, 1.06], [3.0, 0.8]], "other_bands'_tops_eV": ["1.37", "1.37", "1.40", "2.08 (unfinished)"], "moved_with_spin": false, "rise_in_the_cell's_pressure_from_start_to_top_GPa": 0.7}}, {"cell": 1, "solution_energy_eV": {"r²SCAN": -1.37, "PBEsol": -1.6, "RPBE": -1.2}, "barrier_eV": {"r²SCAN": 0.54, "PBEsol": 0.67, "RPBE": 0.52}, "top_over_the_element_eV": {"r²SCAN": -0.84, "PBEsol": -0.92, "RPBE": -0.68}, "end_over_start_eV": {"r²SCAN": -0.1, "PBEsol": 0.05, "RPBE": -0.08}, "log10_of_the_hop's_rate_per_s": {"100 °C": {"r²SCAN": 5.7, "PBEsol": 3.8, "RPBE": 5.9, "spread": 2.1}, "400 °C": {"r²SCAN": 9.1, "PBEsol": 8.1, "RPBE": 9.3, "spread": 1.2}}, "in_r²SCAN": {"start's_distance_from_the_void_Å": 0.5, "at_the_start": {"neighbours": {"Ir": {"count": 3, "shortest_Å": 2.42, "mean_Å": 2.57}, "Ta": {"count": 6, "shortest_Å": 2.4, "mean_Å": 2.61}}, "charge_e": -1.09, "volume_Å³": 14.9, "moment_μB": 0.0, "atoms_near": "Ta -2.11 -0.85 0.77; Ir 1.29 1.99 0.48; Ta 1.55 0.10 -1.86; Ta 0.50 -0.14 2.43; Ta -1.44 -0.35 -2.13; Ir -1.28 1.73 1.51; Ir -0.72 2.19 -1.32; Ta 0.47 -2.68 0.67; Ta 2.91 0.02 0.64; Ir 0.46 -2.40 -2.09; Ir -1.95 -2.75 -1.04"}, "host_atoms_displaced_over_1_Å_at_the_start": {}, "rise_in_the_cell's_pressure_on_insertion_GPa": 1.35, "estimated_change_at_a_relaxed_volume_eV": {"solution_energy": -0.04, "barrier": -0.03}, "at_the_top": {"neighbours": {"Ta": {"count": 6, "shortest_Å": 2.3, "mean_Å": 2.53}}, "charge_e": -1.35, "volume_Å³": 16.8, "moment_μB": 0.0, "atoms_near": "Ta -1.46 -1.77 0.05; Ta 1.63 1.66 -0.01; Ta 1.40 -1.14 -1.54; Ta -1.01 1.27 1.74; Ta -0.10 1.50 -2.28; Ir -1.10 -0.92 -2.61; Ta 2.25 -1.32 1.58; Ir -0.16 -1.75 2.58; Ir 1.31 0.68 2.92; Ir -0.22 3.35 -0.10; Ta -3.47 0.62 0.10"}, "moving_most_across_the_top": "the guest", "at_the_end": {"neighbours": {"Ir": {"count": 2, "shortest_Å": 2.39, "mean_Å": 2.45}, "Ta": {"count": 5, "shortest_Å": 2.38, "mean_Å": 2.45}}, "charge_e": -1.19, "volume_Å³": 15.3, "moment_μB": 0.0}, "jump_Å": 2.91, "neighbours_left_behind": 6, "other_atoms_that_moved_over_1_Å": [], "band": [[0.0, 0.0], [0.6, 0.04], [1.1, 0.1], [1.6, 0.28], [2.1, 0.55], [2.6, 0.12], [2.9, -0.15]], "other_bands'_tops_eV": ["0.55", "1.69", "2.22", "1.69 (unfinished)", "1.69 (unfinished)"], "moved_with_spin": false, "rise_in_the_cell's_pressure_from_start_to_top_GPa": 0.47}}, {"cell": 2, "solution_energy_eV": {"r²SCAN": -1.52, "PBEsol": -1.7, "RPBE": -1.33}, "barrier_eV": {"r²SCAN": 1.37, "PBEsol": 1.49, "RPBE": 1.19}, "top_over_the_element_eV": {"r²SCAN": -0.15, "PBEsol": -0.21, "RPBE": -0.13}, "end_over_start_eV": {"r²SCAN": 0.86, "PBEsol": 1.09, "RPBE": 0.82}, "log10_of_the_hop's_rate_per_s": {"100 °C": {"r²SCAN": -5.6, "PBEsol": -7.3, "RPBE": -3.2, "spread": 4.1}, "400 °C": {"r²SCAN": 2.9, "PBEsol": 2.0, "RPBE": 4.2, "spread": 2.2}}, "in_r²SCAN": {"start's_distance_from_the_void_Å": 0.4, "at_the_start": {"neighbours": {"Ir": {"count": 4, "shortest_Å": 2.39, "mean_Å": 2.46}, "Ta": {"count": 5, "shortest_Å": 2.53, "mean_Å": 2.79}}, "charge_e": -0.6, "volume_Å³": 14.4, "moment_μB": 0.0, "atoms_near": "Ir 0.97 2.17 0.16; Ir 2.23 -0.30 0.82; Ir -1.75 -1.78 -0.05; Ta -0.74 -0.29 -2.40; Ir -0.36 -1.02 2.32; Ta 2.04 0.44 -1.81; Ta -2.27 0.64 1.45; Ta 0.81 -2.61 0.65; Ta -1.29 2.69 -0.88; Ir -2.90 0.51 -1.03; Ta 0.79 1.25 2.87"}, "host_atoms_displaced_over_1_Å_at_the_start": {"Ir": 1}, "rise_in_the_cell's_pressure_on_insertion_GPa": 1.4, "estimated_change_at_a_relaxed_volume_eV": {"solution_energy": -0.03, "barrier": -0.09}, "at_the_top": {"neighbours": {"Ir": {"count": 1, "shortest_Å": 2.24, "mean_Å": 2.24}, "Ta": {"count": 5, "shortest_Å": 2.33, "mean_Å": 2.49}}, "charge_e": -1.17, "volume_Å³": 16.3, "moment_μB": 0.0, "atoms_near": "Ir 1.12 0.73 1.79; Ta -1.67 1.48 0.66; Ta 2.10 -1.00 -0.51; Ta -0.60 -2.17 -0.90; Ta -0.34 0.93 -2.22; Ta 1.94 2.06 -0.58; Ir -2.86 -0.89 0.26; Ir 2.04 -1.81 2.13"}, "moving_most_across_the_top": "the guest", "at_the_end": {"neighbours": {"Ir": {"count": 1, "shortest_Å": 2.24, "mean_Å": 2.24}, "Ta": {"count": 5, "shortest_Å": 2.37, "mean_Å": 2.48}}, "charge_e": -1.26, "volume_Å³": 16.8, "moment_μB": 0.0}, "jump_Å": 2.14, "neighbours_left_behind": 5, "other_atoms_that_moved_over_1_Å": ["Ir 1.0"], "band": [[0.0, 0.0], [0.1, 0.1], [0.2, 0.27], [0.9, 1.03], [1.5, 1.04], [2.0, 1.35], [2.3, 1.25], [2.3, 1.25], [2.3, 1.2], [2.1, 0.78]], "other_bands'_tops_eV": ["1.35", "1.38", "1.38", "1.47 (unfinished)", "1.55 (unfinished)", "2.33 (unfinished)"], "moved_with_spin": false, "rise_in_the_cell's_pressure_from_start_to_top_GPa": 1.18}}, {"cell": 2, "solution_energy_eV": {"r²SCAN": -0.41, "PBEsol": -0.55, "RPBE": -0.27}, "barrier_eV": {"r²SCAN": 0.99, "PBEsol": 0.81, "RPBE": 0.85}, "top_over_the_element_eV": {"r²SCAN": 0.58, "PBEsol": 0.26, "RPBE": 0.58}, "end_over_start_eV": {"r²SCAN": -0.05, "PBEsol": -0.01, "RPBE": -0.03}, "log10_of_the_hop's_rate_per_s": {"100 °C": {"r²SCAN": -0.5, "PBEsol": 2.0, "RPBE": 1.4, "spread": 2.5}, "400 °C": {"r²SCAN": 5.7, "PBEsol": 7.1, "RPBE": 6.8, "spread": 1.4}}, "in_r²SCAN": {"start's_distance_from_the_void_Å": 0.6, "at_the_start": {"neighbours": {"Ir": {"count": 4, "shortest_Å": 2.25, "mean_Å": 2.35}, "Ta": {"count": 5, "shortest_Å": 2.47, "mean_Å": 2.74}}, "charge_e": -0.51, "volume_Å³": 12.8, "moment_μB": 0.0, "atoms_near": "Ir 1.19 -1.52 -1.15; Ir -1.60 -1.10 1.34; Ir 0.14 2.36 -0.24; Ir 1.38 -1.25 1.56; Ta -0.36 1.07 2.19; Ta -1.31 0.95 -1.92; Ta 2.61 1.06 0.50; Ta -1.50 -2.03 -1.33; Ta 1.63 0.89 -2.37; Ta -2.79 1.67 0.76"}, "host_atoms_displaced_over_1_Å_at_the_start": {}, "rise_in_the_cell's_pressure_on_insertion_GPa": 1.99, "estimated_change_at_a_relaxed_volume_eV": {"solution_energy": -0.06, "barrier": -0.01}, "at_the_top": {"neighbours": {"Ir": {"count": 3, "shortest_Å": 2.33, "mean_Å": 2.35}, "Ta": {"count": 4, "shortest_Å": 2.44, "mean_Å": 2.54}}, "charge_e": -0.76, "volume_Å³": 14.0, "moment_μB": 0.0, "atoms_near": "Ir -2.29 -0.38 -0.20; Ir -0.13 -0.67 -2.25; Ir 2.22 -0.78 0.17; Ta -1.19 1.91 0.94; Ta -0.65 -1.51 1.87; Ta 1.64 1.79 -0.62; Ta 1.15 0.87 2.30; Ta -1.33 -3.11 -0.57; Ta 1.82 -2.44 -1.63; Ir -0.69 3.13 -1.45"}, "moving_most_across_the_top": "Ir, 2.4 Å from the guest", "at_the_end": {"neighbours": {"Ir": {"count": 2, "shortest_Å": 2.39, "mean_Å": 2.49}, "Ta": {"count": 6, "shortest_Å": 2.48, "mean_Å": 2.62}}, "charge_e": -1.14, "volume_Å³": 15.9, "moment_μB": 0.0}, "jump_Å": 2.68, "neighbours_left_behind": 5, "other_atoms_that_moved_over_1_Å": ["Ir 3.1", "Ta 1.5", "Ir 1.0"], "band": [[0.0, 0.0], [0.4, 0.21], [0.6, 0.49], [0.7, 0.71], [1.2, 0.49], [1.4, 0.71], [1.6], [1.8, 0.77], [2.1, 0.46], [2.5, 0.17], [2.7, -0.06]], "other_bands'_tops_eV": ["1.00", "1.00", "1.00 (unfinished)", "1.22 (unfinished)", "1.60 (unfinished)", "1.69 (unfinished)"], "moved_with_spin": false, "rise_in_the_cell's_pressure_from_start_to_top_GPa": 0.12}}, {"cell": 3, "solution_energy_eV": {"r²SCAN": -1.24, "PBEsol": -1.6, "RPBE": -1.11}, "barrier_eV": {"r²SCAN": 0.71, "PBEsol": 0.81, "RPBE": 0.66}, "top_over_the_element_eV": {"r²SCAN": -0.53, "PBEsol": -0.8, "RPBE": -0.45}, "end_over_start_eV": {"r²SCAN": 0.59, "PBEsol": 0.65, "RPBE": 0.56}, "log10_of_the_hop's_rate_per_s": {"100 °C": {"r²SCAN": 3.3, "PBEsol": 2.0, "RPBE": 3.9, "spread": 1.9}, "400 °C": {"r²SCAN": 7.8, "PBEsol": 7.1, "RPBE": 8.2, "spread": 1.1}}, "in_r²SCAN": {"start's_distance_from_the_void_Å": 0.5, "at_the_start": {"neighbours": {"Ir": {"count": 4, "shortest_Å": 2.38, "mean_Å": 2.43}, "Ta": {"count": 5, "shortest_Å": 2.5, "mean_Å": 2.72}}, "charge_e": -0.7, "volume_Å³": 13.9, "moment_μB": 0.0, "atoms_near": "Ir -1.86 1.32 -0.68; Ir 1.20 -2.05 -0.43; Ir 0.09 -0.17 -2.43; Ir 0.76 -0.31 2.34; Ta 2.39 0.63 0.38; Ta -1.33 1.29 1.94; Ta -1.07 -2.02 1.53; Ta 0.41 2.75 -0.48; Ta -2.14 -1.36 -1.27; Ir -3.18 -0.40 1.08"}, "host_atoms_displaced_over_1_Å_at_the_start": {}, "rise_in_the_cell's_pressure_on_insertion_GPa": 1.26, "estimated_change_at_a_relaxed_volume_eV": {"solution_energy": -0.03, "barrier": -0.04}, "at_the_top": {"neighbours": {"Ir": {"count": 4, "shortest_Å": 2.24, "mean_Å": 2.54}, "Ta": {"count": 4, "shortest_Å": 2.48, "mean_Å": 2.73}}, "charge_e": -0.54, "volume_Å³": 14.9, "moment_μB": 0.0, "atoms_near": "Ir -0.54 -1.47 -1.60; Ta -0.02 2.32 0.88; Ir -2.30 0.77 0.59; Ta 1.87 0.00 1.69; Ir 1.85 1.48 -0.94; Ta 2.14 -1.35 -1.11; Ir 0.89 -2.55 0.99; Ta 0.51 0.62 -3.06; Ta -2.69 -1.91 -0.03; Ta -2.53 0.13 -2.34; Ta -1.67 0.60 3.10"}, "moving_most_across_the_top": "Ir, 2.9 Å from the guest", "at_the_end": {"neighbours": {"Ir": {"count": 3, "shortest_Å": 2.3, "mean_Å": 2.43}, "Ta": {"count": 5, "shortest_Å": 2.58, "mean_Å": 2.73}}, "charge_e": -0.77, "volume_Å³": 15.8, "moment_μB": 0.0}, "jump_Å": 2.06, "neighbours_left_behind": 5, "other_atoms_that_moved_over_1_Å": ["Ir 1.4"], "band": [[0.0, 0.0], [0.3, 0.24], [1.0, 0.5], [1.5, 0.77], [1.7, 0.69], [2.0, 0.52], [2.0, 0.62], [1.9, 0.66], [2.0, 0.68], [2.1, 0.6]], "band's_warnings": ["neb_end_point"], "other_bands'_tops_eV": ["1.06", "1.04 (unfinished)", "1.07 (unfinished)", "1.58 (unfinished)", "1.69 (unfinished)"], "moved_with_spin": false, "rise_in_the_cell's_pressure_from_start_to_top_GPa": 0.61}}, {"cell": 3, "solution_energy_eV": {"r²SCAN": -1.63, "PBEsol": -1.8, "RPBE": -1.42}, "barrier_eV": {"r²SCAN": 1.13, "PBEsol": 0.94, "RPBE": 1.04}, "top_over_the_element_eV": {"r²SCAN": -0.5, "PBEsol": -0.85, "RPBE": -0.39}, "end_over_start_eV": {"r²SCAN": 0.34, "PBEsol": 0.29, "RPBE": 0.41}, "log10_of_the_hop's_rate_per_s": {"100 °C": {"r²SCAN": -2.4, "PBEsol": 0.1, "RPBE": -1.1, "spread": 2.5}, "400 °C": {"r²SCAN": 4.7, "PBEsol": 6.1, "RPBE": 5.4, "spread": 1.4}}, "in_r²SCAN": {"start's_distance_from_the_void_Å": 1.6, "at_the_start": {"neighbours": {"Ir": {"count": 3, "shortest_Å": 2.22, "mean_Å": 2.28}, "Ta": {"count": 5, "shortest_Å": 2.51, "mean_Å": 2.69}}, "charge_e": -0.6, "volume_Å³": 13.6, "moment_μB": 0.0, "atoms_near": "Ir -0.27 2.19 -0.18; Ir -0.35 -1.36 -1.82; Ir 1.88 -1.33 0.34; Ta -0.85 -2.20 0.86; Ta -1.61 0.75 1.82; Ta 1.33 1.22 1.91; Ta -2.50 0.20 -1.34; Ta 0.13 1.37 -2.57; Ir 0.53 -1.26 2.87; Ta 2.15 -1.36 -2.45"}, "host_atoms_displaced_over_1_Å_at_the_start": {}, "rise_in_the_cell's_pressure_on_insertion_GPa": 1.6, "estimated_change_at_a_relaxed_volume_eV": {"solution_energy": -0.05, "barrier": 0.03}, "at_the_top": {"neighbours": {"Ir": {"count": 2, "shortest_Å": 2.26, "mean_Å": 2.5}, "Ta": {"count": 4, "shortest_Å": 2.4, "mean_Å": 2.5}}, "charge_e": -0.83, "volume_Å³": 15.3, "moment_μB": 0.0, "atoms_near": "Ir -2.25 -0.10 0.15; Ta 0.04 -0.34 2.38; Ta 1.08 1.90 -1.22; Ta 2.45 -0.58 0.15; Ta -1.02 -0.05 -2.35; Ir 0.67 -2.62 0.49; Ir -0.01 2.74 1.14; Ir 1.94 -0.49 -2.67; Ir -1.53 -2.57 -1.54; Ir 2.77 1.92 0.87; Ta -1.68 2.82 -1.28"}, "moving_most_across_the_top": "the guest", "at_the_end": {"neighbours": {"Ir": {"count": 2, "shortest_Å": 2.28, "mean_Å": 2.3}, "Ta": {"count": 6, "shortest_Å": 2.43, "mean_Å": 2.71}}, "charge_e": -0.86, "volume_Å³": 15.0, "moment_μB": 0.0}, "jump_Å": 2.37, "neighbours_left_behind": 5, "other_atoms_that_moved_over_1_Å": ["Ir 1.2"], "band": [[0.0, 0.0], [0.3, 0.24], [1.0, 0.5], [1.4, 0.15], [1.6, 0.13], [1.4, 0.35], [1.4, 0.5], [1.5, 0.8], [1.8, 1.07], [2.2, 0.61], [2.4, 0.36]], "other_bands'_tops_eV": ["1.07", "1.34 (unfinished)", "1.58 (unfinished)", "1.67 (unfinished)"], "moved_with_spin": false, "rise_in_the_cell's_pressure_from_start_to_top_GPa": -0.48}}], "run_times": ["a search for paths on the learned potential PET-MAD-S 1.6 (101 atoms): 2,214 s on 16 vCPUs (AMD EPYC).", "r²SCAN relaxations and elastic bands in our DFT code, for a guest in a void, 14 runs (101 atoms): 65 to 167 s each on one H100.", "searches for saddles and their ends with a learned potential, and not DFT, 6 runs (101 atoms): 26 to 117 s each on one shared H100.", "searches for lower electronic states, and single points in r²SCAN, PBEsol and RPBE, in our DFT code, 7 runs (100 to 101 atoms): 60 to 223 s each on one H100.", "a search for paths on the learned potential PET-MAD-S 1.6, 2 runs (101 atoms): 1,806 to 2,038 s each on 4 vCPUs (AMD EPYC).", "r²SCAN relaxation of an element's crystal in our DFT code (4 atoms): 44 s on 8 vCPUs (AMD EPYC 9755).", "PBEsol relaxation of an element's crystal in our DFT code (4 atoms): 36 s on 8 vCPUs (AMD EPYC 9755).", "RPBE relaxation of an element's crystal in our DFT code (4 atoms): 78 s on 8 vCPUs (AMD EPYC 9755).", "searches for lower electronic states, and single points in r²SCAN, PBEsol and RPBE, in our DFT code, 2 runs (100 atoms): 58 to 59 s each on one H200."]}